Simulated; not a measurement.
{"formula": "Ag5Sc2Cl12", "space_group": "C2/m", "property": "plasma frequency and Fermi velocity", "method": {"name": "r²SCAN+rVV10", "program": "The DFT code and BoltzTraP2 26.3.1", "known_error": "In our tests on 28 metals, its plasma frequencies missed the measured ones by 13% in the median and were mostly too high, most of all in the magnets Fe and FeSn, at 1.7 and 2.6 times the measured."}, "notes": ["BoltzTraP2 interpolated the bands from 396 irreducible k-points. The sums over the Fermi surface are at 300 K, without spin–orbit coupling. The plasma frequency is Drude's, unscreened. All electrons are taken to have one mean free path λ, which isn't calculated. Correlations that make electrons heavier are left out."], "caution": "Some of these results are doubtful; see the notes after them.", "structure": {"cell": {"a": 13.71, "b": 7.296, "c": 9.129, "beta": 103.31}, "sites": [["Ag", "2a", 0, 0, 0], ["Ag", "4i", 0.2776, 0, 0.7943], ["Ag", "4i", 0.2878, 0, 0.1232], ["Sc", "4h", 0, 0.2504, 0.5], ["Cl", "4i", 0.0417, 0, 0.3368], ["Cl", "4i", 0.4627, 0, 0.6702], ["Cl", "8j", 0.1295, 0.2452, 0.0274], ["Cl", "8j", 0.1761, 0.2602, 0.6378]], "relaxed_in": "r²SCAN+rVV10", "starting_structure": "a calculated one from the Alexandria database"}, "values": {"plasma_frequency_eV": 1.35, "rms_fermi_velocity_1e5_m_per_s": 4.34, "resistivity_times_mean_free_path_1e-16_ohm_m2": 117, "lowest_plasma_frequency_eV": 0.12, "highest_plasma_frequency_eV": 2.32, "resistivity_times_mean_free_path_along_best_axis_1e-16_ohm_m2": 39.5, "resistivity_times_mean_free_path_along_worst_axis_1e-16_ohm_m2": null}, "ground_state": {"method": "r²SCAN+rVV10", "program": "dft", "energy_above_hull_meV_per_atom": 32, "magnetic_order": "none"}, "notes_on_the_results": {"notes": ["The plasma frequency is 2.32 eV along b, 0.20 at 8° from the normal to the bc plane and 0.12 at 8° from c, with a root mean square of 1.35. On their own k-mesh, these sums have 0.086 states per eV and atom at the Fermi level.", "The resistivity times λ is 39.5 × 10⁻¹⁶ Ω m² along b, 5100 at 9° from the normal to the bc plane and 16000 at 9° from c, with a harmonic mean of 117. A product of over 999 isn't given as a value, since it is only rough, and the k-mesh's noise can make it far too low.", "A plasma frequency under 0.2 eV may be mostly the k-mesh's noise.", "Its free electrons move almost only along one direction. Such a metal often opens a gap by a Peierls distortion, which needs a larger cell or less symmetry than the relaxation allows.", "The remaining notes are on the crystal's structure and ground state.", "By the formula's charges, there are holes on its Ag or its anions, which r²SCAN+rVV10 may spread too far. So the real crystal may have moments or a gap, as most other salts with such holes do in our calculations."]}, "run_times": {"this_property": ["r²SCAN+rVV10 single point with band energies, 5 runs (19 atoms, 120 k-points): from 22 s (bands at 58 k-points) to 80 s (bands at 320 k-points) on 16 vCPUs (Intel Xeon), summing to 4.2 min.", "BoltzTraP2, band interpolation and Boltzmann transport, 3 runs (19 atoms, 2 bands): from 2 s (58 irreducible k-points) to 2 s (396 irreducible k-points) on 4 vCPUs (Intel Xeon), summing to 6 s.", "Together these used 67 vCPU-minutes."]}}